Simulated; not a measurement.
{"formula": "BaTa6O16", "space_group": "Amm2", "property": "surface energy and band edges", "of": {"face": "(0 1 3)", "terminations": ["O, with O at 0.13 Å and Ta at 0.34 Å beneath it as cut", "TaO, with BaO2 at 0.27 Å beneath it as cut"]}, "method": {"name": "r²SCAN on a slab", "program": "dft"}, "notes": ["The cut breaks 9.0 Ta–O (1.94 to 2.12 Å) and 6.0 Ba–O (2.68 to 2.89 Å) bonds per nm², for the two new faces together.", "The slab's two sides differ, so its energy and stress are their means, and any pair of numbers is in the order of the terminations.", "The slab is bare and stoichiometric. A learned potential (PET-OMat) chose its cut and starting positions, from which r²SCAN relaxed it, with its middle held.", "The values leave out spin–orbit coupling.", "The remaining notes are on the crystal's structure and ground state.", "The gap in r²SCAN is typically 20 to 30% too narrow, by our tests."], "caution": "Some of these results are doubtful; see the notes after them.", "structure": {"cell": {"a": 3.882, "b": 10.283, "c": 15.124}, "sites": [["Ba", "2a", 0, 0, -0.0001], ["Ta", "2b", 0.5, 0, 0.1943], ["Ta", "2b", 0.5, 0, 0.4074], ["Ta", "4e", 0.5, 0.1852, 0.5848], ["Ta", "4e", 0.5, 0.1858, 0.8334], ["O", "2a", 0, 0, 0.1856], ["O", "2a", 0, 0, 0.4032], ["O", "2b", 0.5, 0, 0.5427], ["O", "2b", 0.5, 0, 0.8777], ["O", "4d", 0, 0.1763, 0.8515], ["O", "4d", 0, 0.1908, 0.5812], ["O", "4e", 0.5, 0.1225, 0.2944], ["O", "4e", 0.5, 0.1269, 0.0951], ["O", "4e", 0.5, 0.1504, 0.7112], ["O", "4e", 0.5, 0.1983, 0.4473]], "relaxed_in": "r²SCAN", "starting_structure": "a calculated one from the Materials Project", "slab": {"atoms": 115, "thickness_A": 22.6, "surface_cell": {"a": 3.88, "b": 17.18, "gamma": 90.0}}}, "values": {"mean_surface_energy_J_per_m2": null, "ionisation_energy_eV": null, "electron_affinity_eV": null}, "ground_state": {"method": "r²SCAN", "program": "dft", "energy_above_hull_meV_per_atom": 7, "magnetic_order": "none"}, "notes_on_the_results": {"notes": ["More than 3.5 Å below the face, neighbouring atoms move 0.5 Å against each other as the slab relaxes, so it may no longer be a piece of this crystal. So its figures are unreliable, and none is given as a value."], "on_the_method": {"known_error": "None applies, since it gives no value."}}, "run_times": {"this_property": ["The learned potential PET-OMat, first guess at the structure, which DFT may not use (23 atoms): 10 s on 4 vCPUs (Intel Xeon).", "The learned potential PET-OMat, screening and relaxations of candidate slabs, 5 runs (at most 128 atoms): from 2.2 min (1 face) to 12 min (12 faces) on 16 vCPUs, summing to 26 min.", "r²SCAN single point, 22 runs: from 34 s (69 atoms, 12 k-points, cell with vacuum) to 11 min (115 atoms, 56 k-points, cell with vacuum) on 16 vCPUs (AMD EPYC), summing to 62 min.", "r²SCAN single point, 7 runs: from 22 s (23 atoms, 60 k-points) to 59 s (23 atoms, 128 k-points) on 4 vCPUs (AMD EPYC), summing to 4.0 min.", "r²SCAN relaxation in a fixed cell, 2 runs (5 k-points, cell with vacuum): 56 s (69 atoms, 9 steps) and 2.6 min (115 atoms, 10 steps) on 16 vCPUs (AMD EPYC).", "r²SCAN single point with band energies (115 atoms, 16 k-points, bands at 21 k-points, cell with vacuum): 4.5 min on 16 vCPUs (AMD EPYC).", "r²SCAN single point with band energies, 2 runs (23 atoms, bands at 1 k-point): 19 s (32 k-points) and 29 s (54 k-points) on 4 vCPUs (AMD EPYC).", "HSE06 single point with band energies (23 atoms, 54 k-points, bands at 3 k-points): 48 s on 16 vCPUs (AMD EPYC).", "Together these used 26 vCPU-hours.", "These runs were for 7 cuts of its faces together."]}}